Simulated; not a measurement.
{"formula": "Na2AgOsCl8", "space_group": "P2/m", "property": "orbital make-up of the electronic states", "method": {"name": "r²SCAN+rVV10, with Löwdin's projections of the states", "program": "our DFT code", "known_error": "In our tests on 61 crystals, our DFT code and VASP agreed within 0.05 eV on a centre and 1 point on a share nine times in ten, but another choice of orbitals often changes a share by 10 to 60% of itself, and typically moves a centre by 0.1 eV, or by 0.3 for an early metal's d and 0.7 for a metal's p."}, "notes": ["Our DFT code projects the states on free atoms' orbitals, made orthogonal by Löwdin's method, and our own script averages over energy, so counts and shares are approximate.", "A shell's centre is the mean energy of the middle 80% of its filled states, over all its element's atoms, and its marks are the means around their 10% and 90% points. Its count includes its share of the bonds, so a formally empty shell has one too.", "Energies are from the valence-band top, and states are counted down to −12 eV, or −17 for Cl 3p. A shell may have gaps between its marks, so its centre is a mean and needn't be a level. Weight in a distant band can pull a mark far out, and the centre too.", "The shares of the highest filled and the lowest empty state are means over any states that are degenerate with them. Those within 0.3 eV can differ, since a flatter band nearby can outweigh that state.", "The rest of the states lies in shells that aren't named, such as most elements' outer s, or in no orbital, as between the atoms. Most metals' empty p shells aren't projected on, so their neighbours' counts and shares take in part of that weight.", "These states are calculated without spin–orbit coupling, which would split Os 5d, and could mix or swap the make-up of the band edges.", "The remaining notes are on the crystal's structure and ground state.", "The ground state's two gaps alone don't show whether spin–orbit coupling has inverted the bands.", "Without a U, the gap in r²SCAN+rVV10 of a compound with moments on an open d shell can be several times too narrow.", "The magnetic orders were compared without spin–orbit coupling, which is strong on Os, and can change which is lowest.", "r²SCAN+rVV10 can choose the wrong magnetic order, or give one to a crystal that really has none."], "values": {"filled_shells": {"Ag 4d": {"electrons_per_atom": 9.7, "centre_eV": -2.64, "lower_mark_eV": -4.1, "upper_mark_eV": -1.0}, "Os 5d": {"electrons_per_atom": 5.9, "centre_eV": -4.29, "lower_mark_eV": -6.0, "upper_mark_eV": -1.0}, "Cl 3p": {"electrons_per_atom": 5.4, "centre_eV": -3.03, "lower_mark_eV": -5.5, "upper_mark_eV": -1.3}}, "shares_within_0.3_eV_of_the_valence_band_top_percent": {"Cl 3p": 52, "Ag 4d": 35, "Os 5d": 8, "the rest": 5}, "shares_within_0.3_eV_of_the_conduction_band_bottom_percent": {"Os 5d": 53, "Cl 3p": 38, "Ag 4d": 6, "the rest": 2}, "shares_of_the_highest_filled_state_percent": {"Cl 3p": 56, "Ag 4d": 38, "the rest": 6}, "shares_of_the_lowest_empty_state_percent": {"Os 5d": 64, "Cl 3p": 32, "Ag 4d": 1, "the rest": 4}}, "structure": {"cell": {"a": 5.791, "b": 8.15, "c": 6.169, "beta": 93.08}, "sites": [["Na", "2i", 0, 0.2432, 0], ["Ag", "1g", 0.5, 0, 0.5], ["Os", "1h", 0.5, 0.5, 0.5], ["Cl", "2m", 0.2393, 0, 0.1858], ["Cl", "2n", 0.2678, 0.5, 0.1813], ["Cl", "4o", 0.2755, 0.2949, 0.6392]], "relaxed_in": "r²SCAN+rVV10", "starting_structure": "a calculated one from the Alexandria database"}, "ground_state": {"method": "r²SCAN+rVV10", "program": "our DFT code", "energy_above_hull_meV_per_atom": 52, "magnetic_order": "antiferromagnetic"}, "run_times": {"this_property": ["Our DFT code, r²SCAN+rVV10 single point with density of states (24 atoms, 45 k-points, 324-point k-mesh for the density of states, spin-polarised): 39 s on 16 vCPUs (AMD EPYC)."]}}